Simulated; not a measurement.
{"formula": "MgO", "space_group": "Fm-3m", "property": "point defect", "of": {"defect": "Sc on Mg's site"}, "method": {"name": "r²SCAN supercell at one k-point, searched from several starting structures in PBEsol, relaxed in VASP, given its energies by single points in our DFT code, corrected for its size, and set against HSE06's band edges, with VASP's changes of energy in a larger supercell of 160 atoms", "program": "VASP 6.6.1 for the supercells' structures, with our DFT code for their energies, our DFT code for the band edges and the permittivity, and pydefect 0.10.1 for the correction", "known_error": "Twenty donors' levels were 0.15 eV from measured ones on average, but the seven deeper than 0.1 eV were 0.4 off and the worst 1.4; formation energies were 0.5 eV off for Schottky and Frenkel pairs, nearly all in halides, and a like calculation of neutral oxygen vacancies was 0.8 eV off; those tests had no larger supercell. All those tests but the oxygen vacancies' had VASP's energies for the supercells, and not our DFT code's. The cells weren't relaxed again in our DFT code, which would usually change the energies only slightly."}, "notes": ["Charges from +1 to −1 were calculated, in a supercell of 78 atoms whose images lie 9.9 Å apart. There, at one mean-value k-point, away from Γ, VASP relaxed seven defect structures with PBEsol, and then, with r²SCAN, the best at each charge that the defect held. A relaxation stops, often at its first step in the second functional, once it is predicted to gain under 4 meV more in the first or 8 meV in the second, and that gain is counted. One that runs out of steps may have up to 50 meV left. The size correction (after Kumagai and Oba) uses a static permittivity of 9.8.", "Where Sc has a partly filled d or f shell, its levels are less sure, since r²SCAN misplaces such a shell.", "The remaining notes are on the crystal's structure and ground state.", "The gap in r²SCAN is typically 20 to 30% too narrow, by our tests."], "caution": "Some of these results are doubtful; see the notes after them.", "values": {"host_band_gap_eV": 6.54, "stable_charges": [1, 0], "further_charges_may_be_stable": true, "transition_levels": [{"charges": "+1/0", "above_valence_band_eV": null, "below_conduction_band_eV": null}], "formation_energy_with_fermi_level_at_valence_band_top_eV": {"+1": -4.2, "0": null}, "formation_energy_with_fermi_level_in_mid_gap_eV": -0.93, "growth_for_these_energies": {"favours_the_defect": "most", "chemical_potentials_from_elements_at_0_K_eV": {"Sc": -0.72, "Mg": 0.0}, "in_equilibrium_with": ["elemental Mg", "solid Sc₂O₃ from the Materials Project"]}, "unpaired_electrons": {"+1": 0, "0": 1}}, "structure": {"cell": {"a": 4.204}, "sites": [["Mg", "4a", 0, 0, 0], ["O", "4b", 0.5, 0.5, 0.5]], "relaxed_in": "r²SCAN", "starting_structure": "a measured one from the Crystallography Open Database"}, "ground_state": {"method": "r²SCAN", "program": "our DFT code", "energy_above_hull_meV_per_atom": 0, "magnetic_order": "none"}, "notes_on_the_results": {"notes": ["Aligned by the mean electrostatic potential, HSE06's valence-band top lies 0.84 eV below r²SCAN's, and its conduction-band bottom 0.04 eV above r²SCAN's, whose gap is 5.66 eV with the supercell's settings. Unless it is said below, a deep level stays put while those edges move, so its depth changes by that edge's shift.", "The formation energies and levels are from single points in our DFT code with r²SCAN, at the same k-point, on the structures that VASP relaxed: the perfect cell's and the defect's at charges of +1 and 0, and also as the trapped electron distorts it. The elements' energies are our DFT code's too, as the chemical potentials are. The structures, the spins, the orbitals that decide which states count, the changes in the larger supercell and the relaxation that follows a capture are VASP's. So are r²SCAN's own gap and band edges above.", "With r²SCAN, VASP also relaxed the states that are stable or nearly so in a larger supercell, of 160 atoms whose images lie 12.6 Å apart, and corrected them likewise. That changed their energies by −0.02 eV at +1 and +0.01 eV at 0 with the electron trapped. The results include those changes, while the structures, the relaxation that follows a capture and any other state's energy are the first cell's. Counting from the valence-band top, the first cell alone gave (+1/0) at 4.81 eV. Not all of that is settled.", "It isn't known whether the defect can turn negative.", "At a charge of +1, it has 6 O at 2.11 Å, where Mg had 6 O at 2.10 Å. At a charge of 0 the defect has the localised electron. 89% of its orbital is on one Sc. The Sc's 6 bonds to O, of 2.11 Å, lengthen by between 0.03 and 0.10 Å.", "The following capture's numbers are only for information, and aren't settled, since the energy of one of its two charges isn't. At a charge of 0 the defect can capture a hole from the valence-band top, which frees 4.84 eV. The atoms then move, by 1.0 amu^½ Å in mass-weighted distance, and give 1.18 eV to phonons, so the emission peaks at 3.66 eV. Of that relaxation, 0.50 eV is the correction for the cell's size, mostly for the ions' polarisation beyond it. The motion and its forces are only those within the cell. By the forces that set off that motion, the phonons' mean energy is 79 meV, and so the Huang–Rhys factor is 15. That makes the band 0.72 eV wide at half its height in the cold, and 0.75 eV at 300 K. The two states' parabolas cross 2.8 eV up, which is the classical barrier to capture without light. Any error in HSE06's gap passes into these energies.", "At a charge of 0 the electron settles deeply on Sc, whose empty d levels r²SCAN may put far too low, so that charge's energy and levels aren't settled.", "These numbers aren't settled, and are only for information. With the Fermi level at the valence-band top, the formation energy came out at 0.64 eV at a charge of 0. A localised carrier's energy is from an orbital of the distorted cell without it, and moves with its band edge from r²SCAN to HSE06. Counted from the valence-band top, the runs put the level (+1/0) at 4.84 eV.", "O₂ is taken as no richer than at 1000 K and 1 bar, and all else is at 0 K. With the Fermi level less than 4.20 eV above the valence-band top its energy is below zero, so it would form until it had pushed the Fermi level back.", "Only the nearest neighbours are listed, so longer bonds may be left out. HSE06 often makes so wide a gap too narrow, by a few tenths of an eV or, in the widest, by over 2 eV, so levels may lie further from one edge or both than is given, and one just inside the true gap may be missed. The edges' error also passes into the formation energies of charged states, and of those with a shallow or localised carrier.", "The remaining notes are on the crystal's structure and ground state.", "Learned potentials relaxed some other structures of this formula and put them higher, and DFT didn't calculate them, so one may still be lower."]}, "run_times": {"this_property": ["Our DFT code, r²SCAN single point, 5 runs: from 4 s (2 atoms, 8×8×8 k-mesh) to 69 s (78 atoms, 1 k-point, spin-polarised) on 4 vCPUs (Intel Xeon), summing to 2.5 min.", "Our DFT code, HSE06 single point (2 atoms, 7×7×7 k-mesh): 2 s on 16 vCPUs (Intel Xeon).", "Our DFT code, r²SCAN single point with band energies, 2 runs (2 atoms, 10×10×10 k-mesh): 4 s (bands at 49 k-points) and 6 s (bands at 4 k-points) on 4 vCPUs (Intel Xeon).", "Our DFT code, r²SCAN DFPT Γ-point phonons, permittivity and Born charges with their ground state (2 atoms, 8×8×8 k-mesh, 8×8×8 k-mesh for the density and further k-points of its own for the field's response): 7 s on 4 vCPUs (Intel Xeon).", "pydefect, finite-size charge corrections, 14 runs: 2 to 3 s each on 4 vCPUs, summing to 39 s.", "Its runs, timed or not, include those on the perfect crystal, and any on an element, but not those behind its hull of competing phases."]}}